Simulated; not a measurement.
{"subject": "Diffusion of Ru in place of Co, with one Co vacancy, along the Σ5 (310)[001] symmetric tilt boundary of CoSi2 (fluorite)", "series": ["Vacancies, alone or with a guest, diffusing along the Σ5 (310)[001] symmetric tilt boundary of CoSi2 (fluorite), in which the moving element changes", "Diffusion of Ru in place of Co, with one Co vacancy, along grain boundaries of CoSi2 (fluorite), in which the boundary changes"], "method": "Plane-wave PAW r²SCAN, at a cutoff of 510 eV, with no spin–orbit coupling, zero-point energy, tunnelling or entropy. The periodic cell has 174 sites and one defect, 8.4 Å from its images. Its size is fixed, as are the atoms at its second boundary, 12.4 Å away. The perfect crystal's cell has 96 sites, and meshes that are about as dense. A learned potential proposed the defect's forms and the hops between them, some of several atoms at once, within about 4.5 Å of the boundary. An optimiser of ours then relaxed on r²SCAN's forces the forms that might be lowest, and the forms and saddles of the lowest routes, aiming at 0.03 eV/Å, on 4 k-points and with a Gaussian smearing of 0.25 eV. Those runs had no spin. It passed by those of the host's hops that the potential, corrected by the case's DFT results, put about 0.3 eV or more under their route's top. For some lesser hop it found only a path that stays under the route's top, and no saddle. Hops in which atoms pass from site to site in a ring round the cell, or that take an antisite about half its width from the rest of the defect, were left out. Each relaxed hop was traced from end to end, in steps that move no atom by more than about 1 Å, so a short one may have no points but its ends and its top. No frequencies were calculated. Each energy is a single point on 26 k-points, with a search for lower electronic states, extrapolated from a smearing of 0.15 eV. There the program solves a few k-points and interpolates to the rest, and the search's trials take a coarser mesh. The other methods are such single points on r²SCAN's deciding structures, on 26 k-points, scaled to their own volume of CoSi2: PBEsol (390 eV, lengths × 0.9993) and RPBE (390 eV, lengths × 1.0144). Lengths, charges and moments are r²SCAN's. A route is a chain of hops that carries Ru on without end, at least partly along the named direction, and its migration barrier is its highest point over that defect's lowest form. A guest and its vacancy or extra atom travel together, within about half the cell's width, so routes on which they part are left out. Of the host's atoms only Co was sent from site to site, so forms and routes with antisites weren't sought, though any that turned up count. They could raise or lower the barrier. Each migration barrier counts from the lowest state in its own cell, so where the boundary binds the mover it can have a higher one than the crystal and still carry more.", "known_errors": "In random cases without a gap, a second search, twice as hard and on another potential, changed the easiest direction's value by 0.03 eV on average (2% of the mean value), and by over 0.1 eV in 4 of 32, and the other direction's by 0.02 eV on average (1% of the mean value), and by over 0.1 eV in 3 of 32. In tests, mostly of metals' grain boundaries, a new search in a cell of about twice the area changed the easiest direction's value by 0.15 eV on average (8% of the mean value), and by over 0.1 eV in 7 of 12, and the other direction's by 0.13 eV on average (6% of the mean value), and by over 0.1 eV in 3 of 11. One ordered boundary or interface at 0 K isn't a real one, which is more disordered and has many routes. ", "lab_check": "Too few measurements could be compared to pass or fail our migration barriers in conducting compounds. The mean error of r²SCAN was 1.56 eV for 3 loosely measured activation energies of guests in films of TiN (205% of their size, with all of ours too high). Such measurements disagree widely, and a film may have open gaps between its grains.", "clean_boundary": {"method": "r²SCAN", "crystal": "fluorite", "sigma": 5, "disorientation_deg": 36.87, "energy_J_m2": 1.29, "excess_volume_A": 0.22, "roomiest_hole_radius_A": 2.49, "roomiest_hole_radius_in_the_bulk_A": 2.3, "repeat_in_coincidence_cells": 2, "found_by": "A search of 6,984 trials on interatomic potentials, ranked by the learned PET-MAD, varied the grains' slide, the boundary's number of atoms and its repeat, at the crystal's composition. r²SCAN relaxed the lowest candidates, and this is the lowest of those that ended soundly, or the simplest that ties with it. Another form lies within 3% of its energy."}, "doubts": ["At the boundary a lone Co vacancy's lowest form has antisites in r²SCAN. Those weren't sought systematically beside the guest, so the pair may be only metastable, and its values don't compare with that vacancy's.", "Some of these results are doubtful; see the notes after them."], "in_the_perfect_crystal": [{"defect": "Ru in place of Co, with one Co vacancy", "searched": {"PET-MAD": {"starts": 108, "forms": 41, "paths": 270}, "r²SCAN": {"forms": 5, "paths": 3, "further_tops_looked_at": 3}}, "forms": [{"form": "A", "Ru": {"neighbours_A": {"Si": [2.34, 2.36, 2.36, 2.4, 2.48, 2.51, 2.52, 2.63]}, "next_atom_beyond_those_A": 3.25, "Voronoi_volume_A3": 13.0, "from_the_nearest_Co_site_A": 0.42, "Bader_charge_e": -1.32}, "emptiest_Co_site_before_it_was_emptied": {"neighbours_A": {"Si": [2.3, 2.3, 2.3, 2.3, 2.3, 2.3, 2.3, 2.3]}, "next_atom_beyond_those_A": 3.76, "Voronoi_volume_A3": 10.6}, "nearest_atom_to_that_site_now_A": 1.72, "Ru_to_that_A": 3.48, "over_the_lowest_form_eV": {"r²SCAN": 0.0}}, {"form": "B", "Ru": {"neighbours_A": {"Si": [2.36, 2.37, 2.41, 2.41, 2.41, 2.41, 2.45, 2.46]}, "next_atom_beyond_those_A": 3.69, "Voronoi_volume_A3": 12.1, "from_the_nearest_Co_site_A": 0.14, "Bader_charge_e": -1.53}, "emptiest_Co_site_before_it_was_emptied": {"neighbours_A": {"Si": [2.3, 2.3, 2.3, 2.3, 2.3, 2.3, 2.3, 2.3]}, "next_atom_beyond_those_A": 3.76, "Voronoi_volume_A3": 10.6}, "nearest_atom_to_that_site_now_A": 2.17, "Ru_to_that_A": 3.62, "over_the_lowest_form_eV": {"r²SCAN": 0.01}}, {"form": "C", "Ru": {"neighbours_A": {"Si": [2.29, 2.29, 2.44, 2.44, 2.44, 2.44, 2.62, 2.62], "Co": [2.65, 2.65, 2.72, 2.72]}, "next_atom_beyond_those_A": 4.24, "Voronoi_volume_A3": 11.5, "from_the_nearest_Co_site_A": 2.52, "Bader_charge_e": -1.15}, "emptiest_Co_site_before_it_was_emptied": {"neighbours_A": {"Si": [2.3, 2.3, 2.3, 2.3, 2.3, 2.3, 2.3, 2.3]}, "next_atom_beyond_those_A": 3.76, "Voronoi_volume_A3": 10.6}, "nearest_atom_to_that_site_now_A": 2.27, "Ru_to_that_A": 2.52, "over_the_lowest_form_eV": {"r²SCAN": 0.7}}], "main_hops": [{"hop": 1, "between_forms": ["A", "one that isn't listed"], "atoms_that_move_A": [["Co", 2.6]], "Co_at_the_top": {"neighbours_A": {"Si": [2.12, 2.15, 2.16, 2.18]}, "next_atom_beyond_those_A": 2.73, "Voronoi_volume_A3": 13.2, "Bader_charge_e": -0.82}, "top_over_the_lowest_form_eV": {"r²SCAN": 2.35}}, {"hop": 2, "between_forms": ["B", "C"], "atoms_that_move_A": [["Ru", 2.42]], "Ru_at_the_top": {"neighbours_A": {"Si": [2.25, 2.25, 2.25, 2.25]}, "next_atom_beyond_those_A": 2.8, "Voronoi_volume_A3": 14.1, "Bader_charge_e": -1.32}, "top_over_its_two_ends_eV": {"r²SCAN": [2.37, 1.69]}, "top_over_the_lowest_form_eV": {"r²SCAN": 2.39}}], "lowest_route_in_any_direction": {"hops_in_a_repeat": 12, "repeat_A": 3.76, "highest_hop": 2, "migration_barrier_eV": {"r²SCAN": 2.39, "PBEsol": 2.31, "RPBE": 2.17}}}], "at_the_boundary": [{"defect": "Ru in place of Co, with one Co vacancy", "searched": {"PET-MAD": {"starts": 688, "forms": 578, "paths": 454}, "r²SCAN": {"forms": 72, "paths": 37, "further_tops_looked_at": 33}}, "forms": [{"form": "A", "Ru": {"height_A": 0.89, "neighbours_A": {"Si": [2.35, 2.35, 2.41, 2.49, 2.72, 2.74, 2.85, 2.98], "Co": [2.67, 2.71, 2.84, 2.89, 2.9]}, "next_atom_beyond_those_A": 3.58, "Voronoi_volume_A3": 13.6, "from_the_nearest_Co_site_A": 2.57, "Bader_charge_e": -0.67}, "antisites": ["Si on Co, 2.3 Å from the empty site"], "atoms_between_sites": ["Ru"], "element_of_the_empty_site": "Si", "emptiest_Co_site_before_it_was_emptied": {"height_A": 0.45, "neighbours_A": {"Si": [2.23, 2.28, 2.3, 2.33, 2.34, 2.37], "Co": [2.64]}, "next_atom_beyond_those_A": 2.96, "Voronoi_volume_A3": 12.8}, "nearest_atom_to_that_site_now_A": 1.71, "Ru_to_that_A": 4.02, "host_atoms_well_off_their_sites": 1, "over_the_lowest_form_eV": {"r²SCAN": 0.0}}, {"form": "B", "Ru": {"height_A": 0.0, "neighbours_A": {"Si": [2.38, 2.46, 2.49, 2.53, 2.55, 2.55, 2.58, 2.59, 2.62]}, "next_atom_beyond_those_A": 3.63, "Voronoi_volume_A3": 13.7, "from_the_nearest_Co_site_A": 0.07, "Bader_charge_e": -0.91}, "emptiest_Co_site_before_it_was_emptied": {"height_A": 0.45, "neighbours_A": {"Si": [2.23, 2.28, 2.3, 2.33, 2.34, 2.37], "Co": [2.64]}, "next_atom_beyond_those_A": 2.96, "Voronoi_volume_A3": 12.8}, "nearest_atom_to_that_site_now_A": 2.06, "Ru_to_that_A": 4.1, "over_the_lowest_form_eV": {"r²SCAN": 0.07}}, {"form": "C", "Ru": {"height_A": 0.05, "neighbours_A": {"Si": [2.42, 2.46, 2.48, 2.5, 2.52, 2.69, 2.71, 2.82, 2.84], "Co": [2.72, 2.74, 2.82, 2.82, 2.85]}, "next_atom_beyond_those_A": 4.04, "Voronoi_volume_A3": 12.7, "from_the_nearest_Co_site_A": 2.65, "Bader_charge_e": -0.44}, "antisites": ["Si on Co, 2.3 Å from the empty site"], "atoms_between_sites": ["Ru"], "element_of_the_empty_site": "Si", "emptiest_Co_site_before_it_was_emptied": {"height_A": 0.45, "neighbours_A": {"Si": [2.23, 2.28, 2.3, 2.33, 2.34, 2.37], "Co": [2.64]}, "next_atom_beyond_those_A": 2.96, "Voronoi_volume_A3": 12.8}, "nearest_atom_to_that_site_now_A": 1.8, "Ru_to_that_A": 3.25, "host_atoms_well_off_their_sites": 1, "over_the_lowest_form_eV": {"r²SCAN": 0.21}}, {"form": "D", "Ru": {"height_A": 0.11, "neighbours_A": {"Si": [2.36, 2.4, 2.42, 2.53, 2.57, 2.8, 3.06], "Co": [2.59, 2.59, 2.62, 2.67]}, "next_atom_beyond_those_A": 3.75, "Voronoi_volume_A3": 13.2, "from_the_nearest_Co_site_A": 0.07, "Bader_charge_e": -0.53}, "emptiest_Co_site_before_it_was_emptied": {"height_A": 0.45, "neighbours_A": {"Si": [2.23, 2.28, 2.3, 2.33, 2.34, 2.37], "Co": [2.64]}, "next_atom_beyond_those_A": 2.96, "Voronoi_volume_A3": 12.8}, "nearest_atom_to_that_site_now_A": 2.05, "Ru_to_that_A": 4.21, "over_the_lowest_form_eV": {"r²SCAN": 0.38}}, {"form": "E", "Ru": {"height_A": 0.04, "neighbours_A": {"Si": [2.41, 2.46, 2.48, 2.51, 2.58, 2.61, 2.62, 2.63, 2.64, 2.67]}, "next_atom_beyond_those_A": 3.92, "Voronoi_volume_A3": 13.2, "from_the_nearest_Co_site_A": 0.19, "Bader_charge_e": -0.88}, "emptiest_Co_site_before_it_was_emptied": {"height_A": 1.12, "neighbours_A": {"Si": [2.18, 2.29, 2.32, 2.33, 2.34, 2.35, 2.38], "Co": [2.64]}, "next_atom_beyond_those_A": 3.4, "Voronoi_volume_A3": 11.1}, "nearest_atom_to_that_site_now_A": 1.57, "Ru_to_that_A": 3.9, "host_atoms_well_off_their_sites": 1, "over_the_lowest_form_eV": {"r²SCAN": 1.06}}, {"form": "F", "Ru": {"height_A": 0.98, "neighbours_A": {"Si": [2.28, 2.29, 2.3, 2.34, 2.35]}, "next_atom_beyond_those_A": 2.73, "Voronoi_volume_A3": 12.3, "from_the_nearest_Co_site_A": 2.73, "Bader_charge_e": -1.29}, "emptiest_Co_site_before_it_was_emptied": {"height_A": 0.45, "neighbours_A": {"Si": [2.23, 2.28, 2.3, 2.33, 2.34, 2.37], "Co": [2.64]}, "next_atom_beyond_those_A": 2.96, "Voronoi_volume_A3": 12.8}, "nearest_atom_to_that_site_now_A": 1.73, "Ru_to_that_A": 3.85, "over_the_lowest_form_eV": {"r²SCAN": 1.3}}, {"form": "G", "Ru": {"height_A": 0.05, "neighbours_A": {"Si": [2.41, 2.44, 2.5, 2.51, 2.54, 2.61, 2.63, 2.63, 2.63, 2.66]}, "next_atom_beyond_those_A": 3.88, "Voronoi_volume_A3": 13.1, "from_the_nearest_Co_site_A": 0.16, "Bader_charge_e": -0.86}, "emptiest_Co_site_before_it_was_emptied": {"height_A": 1.12, "neighbours_A": {"Si": [2.18, 2.29, 2.32, 2.33, 2.34, 2.35, 2.38], "Co": [2.64]}, "next_atom_beyond_those_A": 3.4, "Voronoi_volume_A3": 11.1}, "nearest_atom_to_that_site_now_A": 1.78, "Ru_to_that_A": 3.94, "host_atoms_well_off_their_sites": 1, "over_the_lowest_form_eV": {"r²SCAN": 2.55}}, {"form": "H", "Ru": {"height_A": 0.18, "neighbours_A": {"Si": [2.31, 2.35, 2.45, 2.52, 2.54, 2.7, 2.76], "Co": [2.53]}, "next_atom_beyond_those_A": 2.97, "Voronoi_volume_A3": 13.8, "from_the_nearest_Co_site_A": 1.06, "Bader_charge_e": -0.88, "moment_muB": 0.0}, "emptiest_Co_site_before_it_was_emptied": {"height_A": 0.45, "neighbours_A": {"Si": [2.23, 2.28, 2.3, 2.33, 2.34, 2.37], "Co": [2.64]}, "next_atom_beyond_those_A": 2.96, "Voronoi_volume_A3": 12.8}, "nearest_atom_to_that_site_now_A": 1.83, "Ru_to_that_A": 4.52, "host_atoms_well_off_their_sites": 1, "over_the_lowest_form_eV": {"r²SCAN": 2.57}}], "main_hops": [{"hop": 1, "between_forms": ["H", "C"], "atoms_that_move_A": [["Ru", 2.36], ["Si", 1.45], ["Co", 1.38], ["Si", 1.14]], "Ru_at_the_top": {"height_A": 0.43, "neighbours_A": {"Si": [2.24, 2.31, 2.53, 2.65, 2.7, 2.74, 2.75], "Co": [2.36]}, "next_atom_beyond_those_A": 3.01, "Voronoi_volume_A3": 15.6, "Bader_charge_e": -0.83}, "top_over_its_two_ends_eV": {"r²SCAN": [0.67, 3.03]}, "top_over_the_lowest_form_eV": {"r²SCAN": 3.24}}, {"hop": 2, "between_forms": ["one that isn't listed", "one that isn't listed"], "atoms_that_move_A": [["Co", 2.5]], "Co_at_the_top": {"height_A": 0.3, "neighbours_A": {"Si": [2.11, 2.23, 2.42, 2.53], "Co": [2.39], "Ru": [2.64]}, "next_atom_beyond_those_A": 2.72, "Voronoi_volume_A3": 13.3, "Bader_charge_e": -0.29, "moment_muB": 1.12}, "top_over_the_lowest_form_eV": {"r²SCAN": 3.45}}, {"hop": 3, "between_forms": ["one that isn't listed", "one that isn't listed"], "atoms_that_move_A": [["Si", 1.78], ["Co", 1.76]], "Si_at_the_top": {"height_A": 0.11, "neighbours_A": {"Co": [2.21], "Si": [2.34, 2.42]}, "next_atom_beyond_those_A": 2.81, "Voronoi_volume_A3": 16.6, "Bader_charge_e": 0.23}, "top_over_the_lowest_form_eV": {"r²SCAN": 3.46}}, {"hop": 4, "between_forms": ["one that isn't listed", "one that isn't listed"], "atoms_that_move_A": [["Co", 2.86], ["Si", 1.89]], "Co_at_the_top": {"height_A": 0.3, "neighbours_A": {"Si": [2.07, 2.11, 2.23, 2.43], "Ru": [2.44], "Co": [2.68, 2.69]}, "next_atom_beyond_those_A": 3.14, "Voronoi_volume_A3": 13.8}, "top_over_the_lowest_form_eV": {"r²SCAN": 3.54}}, {"hop": 5, "between_forms": ["G", "E"], "atoms_that_move_A": [["Co", 2.46]], "Co_at_the_top": {"height_A": 3.24, "neighbours_A": {"Si": [2.21, 2.22, 2.23, 2.25]}, "next_atom_beyond_those_A": 2.61, "Voronoi_volume_A3": 12.8, "Bader_charge_e": -0.45, "moment_muB": 0.44}, "top_over_its_two_ends_eV": {"r²SCAN": [0.99, 2.48]}, "top_over_the_lowest_form_eV": {"r²SCAN": 3.54}}, {"hop": 6, "between_forms": ["one that isn't listed", "one that isn't listed"], "atoms_that_move_A": [["Co", 2.04], ["Ru", 1.86]], "Ru_at_the_top": {"height_A": 1.34, "neighbours_A": {"Si": [2.34, 2.36, 2.38, 2.42, 2.48, 2.66, 2.82], "Co": [2.71, 2.77]}, "next_atom_beyond_those_A": 3.09, "Voronoi_volume_A3": 13.7, "Bader_charge_e": -0.81}, "top_over_the_lowest_form_eV": {"r²SCAN": 3.58}}, {"hop": 7, "between_forms": ["F", "D"], "atoms_that_move_A": [["Ru", 3.13]], "Ru_at_the_top": {"height_A": 0.17, "neighbours_A": {"Si": [2.24, 2.28], "Co": [2.27]}, "next_atom_beyond_those_A": 2.64, "Voronoi_volume_A3": 16.0, "Bader_charge_e": -0.69}, "top_over_its_two_ends_eV": {"r²SCAN": [2.33, 3.25]}, "top_over_the_lowest_form_eV": {"r²SCAN": 3.64}}], "lowest_route_along_[001]": {"hops_in_a_repeat": 32, "repeat_A": {"[001]": 10.63, "[1-30]": 0.0}, "highest_hop": 7, "migration_barrier_eV": {"r²SCAN": 3.64, "PBEsol": 3.49, "RPBE": 3.14}}, "lowest_route_along_[1-30]": {"hops_in_a_repeat": 21, "repeat_A": {"[001]": 0.0, "[1-30]": 8.4}, "highest_hop": 5, "migration_barrier_eV": {"r²SCAN": 3.54, "PBEsol": 2.92, "RPBE": 2.81}}}], "result": {"in the perfect crystal": {"migration_barrier_eV": {"r²SCAN": 2.39, "PBEsol": 2.31, "RPBE": 2.17}}, "along [001]": {"migration_barrier_eV": {"r²SCAN": 3.64, "PBEsol": 3.49, "RPBE": 3.14}}, "along [1-30]": {"migration_barrier_eV": {"r²SCAN": 3.54, "PBEsol": 2.92, "RPBE": 2.81}}, "segregation_energy_eV_negative_if_bound": {"r²SCAN": -2.32, "PBEsol": -2.02, "RPBE": -1.77}, "easiest_top_over_the_lowest_state_in_the_perfect_crystal_eV": {"r²SCAN": 1.22, "PBEsol": 0.91, "RPBE": 1.03}, "easiest_direction_less_the_perfect_crystal_eV": {"r²SCAN": 1.16, "PBEsol": 0.61, "RPBE": 0.64}, "agreement": "The methods agree on the sign. In r²SCAN, PBEsol and RPBE the migration barrier is higher along the boundary. They span 0.55 eV, or 47% of the largest.", "with_the_segregation_energy_counted": {"about": "That difference plus the segregation energy is the change in the activation energy of the flux that this defect carries, while it's dilute and in equilibrium with the perfect crystal. A strongly bound one soon fills its sites, and then gains less. Another defect may carry more.", "easiest_direction_less_the_perfect_crystal_eV": {"r²SCAN": -1.17, "PBEsol": -1.41, "RPBE": -1.13}, "agreement": "The methods agree on the sign. In r²SCAN, PBEsol and RPBE that flux has a lower activation energy along the boundary. They span 0.28 eV, or 20% of the largest."}, "log10_rates": {"about": "The common logarithm of (kT/h) exp(−E/kT), per second, with that migration barrier as E. The prefactor is assumed, and entropies and correlation are left out, so it may be off by a few powers of ten. It's for a defect that is already there.", "at_100_C": {"easiest direction": {"r²SCAN": -34.9, "PBEsol": -26.5, "RPBE": -25.1, "spread": 9.8}, "perfect crystal": {"r²SCAN": -19.4, "PBEsol": -18.3, "RPBE": -16.4, "spread": 3.0}}, "at_400_C": {"easiest direction": {"r²SCAN": -13.4, "PBEsol": -8.7, "RPBE": -7.9, "spread": 5.5}, "perfect crystal": {"r²SCAN": -4.7, "PBEsol": -4.1, "RPBE": -3.1, "spread": 1.6}}}}, "structures": {"of": "Ru in place of Co, with one Co vacancy, at the boundary, relaxed in r²SCAN", "cell_A": [[10.6311, 0.0, 0.0], [0.0, 8.4046, 0.0], [0.0, 0.0, 24.8159]], "boundary_at_z_A": 12.41, "symbols": "Si Si Si Si Si Si Si Si Si Si Si Si Si Si Si Si Si Si Si Si Co Co Co Co Co Co Co Co Co Co Si Si Si Si Si Si Si Si Si Si Si Si Si Si Si Si Si Si Si Si Si Si Si Si Si Si Si Si Si Si Si Si Si Si Si Si Si Si Si Si Si Si Si Si Si Si Si Si Si Si Si Si Si Si Si Si Si Si Si Si Si Si Si Si Si Si Si Si Si Si Si Si Si Si Si Si Si Si Si Si Si Si Si Si Si Si Si Si Si Si Si Si Si Si Si Si Co Co Co Co Co Co Co Co Co Co Co Co Co Co Co Co Co Co Co Co Co Co Co Co Co Co Co Co Co Co Co Co Co Co Co Co Co Co Co Co Co Co Co Co Co Co Ru", "lowest_form_A": [[3.66, 7.07, 0.01], [0.06, 6.96, 0.96], [9.3, 2.71, 1.14], [1.3, 2.67, 1.15], [3.94, 2.69, 1.15], [6.72, 2.5, 1.17], [1.42, 0.26, 1.95], [9.24, 0.24, 1.96], [4.04, 0.05, 1.97], [6.64, 0.03, 1.98], [1.36, 8.12, 22.98], [9.35, 8.11, 22.99], [9.25, 2.19, 23.51], [1.4, 2.17, 23.52], [6.73, 2.35, 23.58], [3.94, 2.54, 23.59], [6.38, 4.64, 24.62], [8.87, 5.31, 24.75], [1.8, 5.15, 24.79], [7.25, 7.15, 24.79], [2.72, 0.79, 0.03], [8.02, 0.85, 0.06], [5.47, 6.51, 1.22], [7.83, 4.4, 1.83], [2.63, 4.32, 1.97], [8.08, 4.06, 22.85], [5.45, 6.57, 23.54], [0.08, 6.29, 23.7], [10.61, 3.74, 24.37], [4.04, 4.79, 24.64], [9.25, 6.01, 2.78], [1.35, 6.0, 2.82], [3.97, 5.98, 2.88], [6.67, 6.01, 3.01], [9.23, 3.54, 3.62], [6.6, 3.49, 3.66], [1.32, 3.53, 3.66], [3.97, 3.48, 3.67], [1.3, 1.0, 4.51], [3.97, 1.01, 4.5], [6.62, 1.0, 4.51], [9.3, 1.02, 4.52], [1.29, 6.9, 5.32], [3.96, 6.89, 5.34], [9.29, 6.9, 5.37], [6.62, 6.9, 5.37], [1.28, 4.38, 6.17], [9.27, 4.38, 6.17], [3.91, 4.37, 6.2], [6.65, 4.37, 6.21], [9.26, 1.85, 7.07], [1.28, 1.87, 7.05], [3.93, 1.84, 7.06], [6.63, 1.84, 7.06], [1.25, 7.76, 7.92], [9.27, 7.76, 7.91], [3.94, 7.76, 7.86], [6.61, 7.76, 7.91], [9.25, 5.25, 8.71], [1.25, 5.28, 8.68], [6.6, 5.23, 8.67], [3.95, 5.24, 8.66], [9.26, 2.72, 9.55], [3.91, 2.76, 9.48], [1.26, 2.73, 9.58], [6.59, 2.7, 9.53], [3.95, 0.2, 10.34], [6.62, 0.22, 10.56], [9.16, 0.29, 10.69], [1.26, 0.28, 10.55], [1.34, 6.14, 11.17], [9.18, 6.09, 11.15], [3.92, 6.11, 11.14], [6.61, 6.07, 11.15], [3.87, 3.67, 12.1], [1.39, 3.65, 12.12], [9.15, 3.66, 12.12], [3.67, 1.17, 12.52], [6.75, 3.38, 12.19], [10.88, 1.44, 13.39], [1.39, 5.74, 13.54], [9.27, 5.72, 13.53], [6.66, 5.75, 13.54], [3.99, 5.78, 13.55], [9.28, 8.03, 14.37], [1.47, 8.13, 14.43], [6.68, 8.22, 14.34], [4.1, 8.27, 14.46], [1.44, 2.38, 15.26], [9.32, 2.47, 15.3], [6.68, 2.41, 15.34], [4.08, 2.35, 15.22], [1.41, 4.84, 16.02], [4.0, 4.84, 16.02], [9.3, 4.88, 16.05], [6.68, 4.88, 16.05], [9.36, 7.39, 16.88], [6.67, 7.42, 16.87], [4.05, 7.38, 16.93], [1.36, 7.38, 16.89], [9.34, 1.52, 17.73], [6.69, 1.51, 17.73], [1.37, 1.51, 17.74], [4.03, 1.52, 17.76], [9.32, 4.04, 18.55], [1.37, 4.03, 18.57], [6.66, 4.07, 18.59], [4.01, 4.05, 18.61], [1.37, 6.56, 19.42], [9.32, 6.57, 19.41], [6.69, 6.56, 19.45], [4.01, 6.57, 19.45], [9.33, 0.68, 20.21], [1.37, 0.65, 20.24], [6.66, 0.71, 20.28], [4.04, 0.69, 20.28], [1.29, 3.14, 21.06], [9.34, 3.16, 21.08], [3.94, 3.24, 21.11], [6.71, 3.23, 21.1], [1.33, 5.75, 21.85], [6.74, 5.7, 21.89], [9.34, 5.72, 21.91], [3.97, 5.65, 22.05], [6.66, 8.31, 22.75], [4.03, 8.32, 22.78], [5.31, 1.78, 2.72], [10.6, 1.86, 2.8], [2.64, 7.73, 3.63], [7.99, 7.74, 3.68], [10.58, 5.21, 4.45], [5.29, 5.17, 4.57], [7.95, 2.68, 5.34], [2.62, 2.67, 5.35], [10.6, 0.17, 6.2], [5.29, 0.18, 6.19], [2.59, 6.09, 7.02], [7.96, 6.08, 7.03], [-0.05, 3.58, 7.88], [5.28, 3.55, 7.84], [2.57, 1.01, 8.78], [7.95, 1.0, 8.82], [-0.07, 6.98, 9.68], [5.27, 6.93, 9.6], [7.88, 4.38, 10.38], [2.6, 4.44, 10.34], [5.18, 2.02, 11.2], [10.57, 2.06, 11.36], [7.89, 7.47, 12.45], [2.71, 7.58, 12.5], [5.59, 1.58, 13.59], [2.72, 3.94, 14.13], [7.94, 4.01, 14.24], [5.33, 6.53, 15.16], [0.04, 6.48, 15.14], [8.04, 0.68, 15.96], [2.72, 0.66, 16.08], [0.05, 3.21, 16.86], [5.33, 3.22, 16.93], [2.7, 5.71, 17.71], [7.99, 5.74, 17.72], [0.04, 8.24, 18.55], [5.37, 8.24, 18.59], [8.0, 2.36, 19.41], [2.68, 2.35, 19.43], [10.64, 4.86, 20.22], [5.33, 4.88, 20.32], [8.04, 7.46, 21.15], [2.69, 7.43, 21.17], [10.63, 1.36, 21.96], [5.32, 1.62, 22.03], [2.46, 4.04, 22.77], [8.48, 1.56, 13.3]], "top_of_the_easiest_route_A": [[3.66, 7.07, 0.01], [0.06, 6.96, 0.96], [9.3, 2.71, 1.14], [1.3, 2.67, 1.15], [3.94, 2.69, 1.15], [6.72, 2.5, 1.17], [1.42, 0.26, 1.95], [9.24, 0.24, 1.96], [4.04, 0.05, 1.97], [6.64, 0.03, 1.98], [1.36, 8.12, 22.98], [9.35, 8.11, 22.99], [9.25, 2.19, 23.51], [1.4, 2.17, 23.52], [6.73, 2.35, 23.58], [3.94, 2.54, 23.59], [6.38, 4.64, 24.62], [8.87, 5.31, 24.75], [1.8, 5.15, 24.79], [7.25, 7.15, 24.79], [2.72, 0.79, 0.03], [8.02, 0.85, 0.06], [5.47, 6.51, 1.22], [7.83, 4.4, 1.83], [2.63, 4.32, 1.97], [8.08, 4.06, 22.85], [5.45, 6.57, 23.54], [0.08, 6.29, 23.7], [10.61, 3.74, 24.37], [4.04, 4.79, 24.64], [9.26, 6.01, 2.76], [1.37, 6.0, 2.8], [3.97, 5.98, 2.87], [6.7, 6.02, 3.0], [9.24, 3.54, 3.61], [6.62, 3.48, 3.65], [1.34, 3.51, 3.66], [3.99, 3.47, 3.66], [1.3, 0.98, 4.53], [4.02, 0.98, 4.5], [6.62, 0.98, 4.51], [9.33, 0.99, 4.55], [1.33, 6.88, 5.32], [4.0, 6.87, 5.33], [9.31, 6.89, 5.35], [6.63, 6.88, 5.36], [1.36, 4.37, 6.08], [9.27, 4.36, 6.1], [4.01, 4.3, 6.2], [6.62, 4.31, 6.21], [9.29, 1.9, 7.01], [1.34, 1.89, 7.0], [3.94, 1.79, 7.08], [6.7, 1.81, 7.1], [1.46, 7.63, 7.78], [9.15, 7.66, 7.79], [3.99, 7.7, 7.88], [6.64, 7.71, 7.92], [9.3, 5.22, 8.61], [1.37, 5.21, 8.63], [6.67, 5.14, 8.7], [3.98, 5.14, 8.7], [9.4, 2.72, 9.45], [3.86, 2.7, 9.49], [1.27, 2.73, 9.46], [6.7, 2.74, 9.66], [4.0, 0.1, 10.33], [6.58, 0.12, 10.38], [9.25, 0.45, 10.86], [1.38, 0.42, 10.93], [1.31, 6.29, 11.0], [9.33, 6.28, 10.98], [3.88, 6.07, 11.16], [6.68, 5.83, 11.17], [4.23, 3.79, 12.2], [1.69, 3.16, 12.4], [8.85, 3.35, 12.45], [3.35, 1.28, 12.35], [6.91, 1.43, 12.44], [10.48, 1.56, 12.92], [1.33, 5.69, 13.52], [9.32, 5.73, 13.55], [6.65, 5.7, 13.57], [3.9, 5.94, 13.57], [9.29, 8.23, 14.39], [1.34, 8.22, 14.34], [6.54, 8.4, 14.4], [3.97, 8.4, 14.37], [1.39, 2.44, 15.1], [9.23, 2.42, 15.16], [6.61, 2.46, 15.3], [3.94, 2.43, 15.44], [1.41, 4.9, 15.99], [4.02, 4.94, 16.08], [9.26, 4.94, 16.05], [6.61, 4.96, 16.1], [9.3, 7.43, 16.89], [6.63, 7.45, 16.89], [3.97, 7.46, 16.91], [1.32, 7.41, 16.91], [9.31, 1.57, 17.72], [6.65, 1.56, 17.75], [1.31, 1.56, 17.74], [3.96, 1.54, 17.77], [9.31, 4.05, 18.5], [1.32, 4.05, 18.51], [6.65, 4.11, 18.63], [3.97, 4.09, 18.65], [1.34, 6.59, 19.42], [9.3, 6.6, 19.42], [6.65, 6.61, 19.47], [3.98, 6.6, 19.46], [9.3, 0.71, 20.22], [1.35, 0.68, 20.24], [6.64, 0.73, 20.27], [4.0, 0.72, 20.3], [1.27, 3.17, 21.06], [9.33, 3.18, 21.08], [3.92, 3.25, 21.11], [6.69, 3.25, 21.11], [1.31, 5.74, 21.84], [6.74, 5.72, 21.9], [9.34, 5.73, 21.9], [3.94, 5.67, 22.06], [6.66, 8.32, 22.75], [4.03, 8.32, 22.78], [5.32, 1.77, 2.72], [10.61, 1.84, 2.83], [2.65, 7.73, 3.65], [8.01, 7.74, 3.68], [10.6, 5.22, 4.43], [5.31, 5.16, 4.54], [7.95, 2.66, 5.32], [2.68, 2.64, 5.33], [10.63, 0.16, 6.34], [5.32, 0.16, 6.24], [2.7, 6.0, 7.01], [7.94, 6.01, 7.02], [0.03, 3.63, 7.77], [5.32, 3.45, 7.93], [2.48, 0.94, 8.83], [8.11, 0.99, 8.86], [5.31, 6.8, 9.61], [8.24, 4.36, 10.37], [2.49, 4.37, 10.44], [5.15, 1.87, 11.12], [10.63, 0.18, 9.17], [0.02, 4.72, 11.9], [6.57, 3.66, 12.21], [2.56, 7.56, 12.48], [5.1, 1.96, 13.62], [2.85, 4.02, 14.24], [7.93, 4.1, 14.41], [5.28, 6.66, 15.14], [0.03, 6.58, 15.18], [7.98, 0.72, 16.03], [2.58, 0.71, 16.04], [0.03, 3.22, 16.74], [5.3, 3.27, 17.0], [2.67, 5.75, 17.73], [7.96, 5.78, 17.75], [-0.0, 8.28, 18.56], [5.31, 8.27, 18.59], [7.98, 2.4, 19.42], [2.64, 2.38, 19.42], [10.61, 4.87, 20.18], [5.31, 4.91, 20.35], [8.03, 7.48, 21.16], [2.66, 7.45, 21.17], [10.63, 1.37, 21.96], [5.32, 1.63, 22.03], [2.45, 4.04, 22.78], [7.93, 7.66, 12.44]]}, "notes_on_the_results": {"doubts": ["For Ru in place of Co, with one Co vacancy, at the boundary: its lowest form has an atom on another element's site, and might come apart. Such forms weren't sought systematically, so other cells may have one that was missed. In r²SCAN, at the relaxations' settings, it lies 0.07 eV under the lowest relaxed form with none, from which its barriers would be that much lower. The relaxed hops of its routes don't pass that form, so its barriers assume equilibrium between the forms, and leaving it may take more.", "For Ru in place of Co, with one Co vacancy, at the boundary: its route along [001] passes a form with an atom on another element's site, and such routes weren't sought systematically.", "For Ru in place of Co, with one Co vacancy, at the boundary: its route along [1-30] passes a form with an atom on another element's site, and such routes weren't sought systematically."]}, "run_times": ["search for forms and paths on the learned potential PET-MAD, 2 runs (173 atoms): 39 to 13,963 s each on 16 vCPUs (AMD EPYC).", "r²SCAN relaxations of forms, paths and saddles in the DFT code, 28 runs (173 atoms): 12 to 263 s each on one H100.", "force constants on the learned potential PET-MAD, from which DFT's optimiser starts, 23 runs (173 atoms): 46 to 572 s each on 8 vCPUs (AMD EPYC, AMD EPYC 9755, Intel Xeon).", "search for forms and paths on the learned potential PET-MAD, 23 runs (95 to 173 atoms): 5 to 3,667 s each on 8 vCPUs (AMD EPYC, Intel Xeon).", "r²SCAN single point, with a search for lower electronic states, in the DFT code, 15 runs (173 atoms): 44 to 79 s each on one H100.", "PBEsol stresses of the perfect crystal, for its lattice, in the DFT code (3 atoms): 6 s on 16 vCPUs (AMD EPYC).", "PBEsol single point, with a search for lower electronic states, in the DFT code, 4 runs (173 atoms): 20 to 26 s each on one H100.", "RPBE stresses of the perfect crystal, for its lattice, in the DFT code (3 atoms): 6 s on 16 vCPUs (AMD EPYC).", "RPBE single point, with a search for lower electronic states, in the DFT code, 4 runs (173 atoms): 22 to 27 s each on one H100.", "r²SCAN single point, with a search for lower electronic states, in the DFT code (174 atoms): 42 s on one H200.", "PBEsol single point, with a search for lower electronic states, in the DFT code (174 atoms): 25 s on one H200.", "RPBE single point, with a search for lower electronic states, in the DFT code (174 atoms): 19 s on one H200.", "r²SCAN relaxations of forms, paths and saddles in the DFT code, 8 runs (95 atoms): 110 to 650 s each on 8 vCPUs (AMD EPYC 9755).", "r²SCAN single point, with a search for lower electronic states, in the DFT code, 6 runs (95 to 96 atoms): 340 to 807 s each on 8 vCPUs (AMD EPYC, AMD EPYC 9755).", "PBEsol single point, with a search for lower electronic states, in the DFT code, 5 runs (95 to 96 atoms): 149 to 233 s each on 8 vCPUs (AMD EPYC, AMD EPYC 9755).", "RPBE single point, with a search for lower electronic states, in the DFT code, 5 runs (95 to 96 atoms): 137 to 284 s each on 8 vCPUs (AMD EPYC, AMD EPYC 9755)."]}